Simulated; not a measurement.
{"formula": "LaN", "space_group": "Fm-3m", "property": "relaxed structure and ground state", "method": {"name": "PBEsol", "program": "dft", "in_general": "The crystal is relaxed with density functional theory in a plane-wave PAW code, using PBEsol, a GGA functional, with spin. DFT starts from a learned potential's guess (PET-MAD or PET-OMat) where that lies near the starting structure, and from the starting structure too where the guess goes far. A few collinear magnetic orders are tried wherever a moment survives, and the relaxation keeps the starting symmetry unless such an order lowers it. All this is at 0 K, for perfectly ordered crystals, without zero-point energy, spin–orbit coupling, a Hubbard U or long-range dispersion forces."}, "values": {"volume_Å3_per_atom": 18.11, "density_g_per_cm3": 7.01, "formation_energy_eV_per_atom": -1.365, "band_gap_eV": 0.0, "magnetic_order": "none"}, "structure": {"cell": {"a": 5.252}, "sites": [["La", "4a", 0, 0, 0], ["N", "4b", 0.5, 0.5, 0.5]], "relaxed_in": "PBEsol", "starting_structure": "a measured one from the Crystallography Open Database", "before_relaxation": {"space_group": "Fm-3m", "cell": {"a": 5.29}, "sites": [["La", "4a", 0, 0, 0], ["N", "4b", 0.5, 0.5, 0.5]]}}, "measured": ["Measured at an unlisted temperature: a = 5.290 Å (Monatshefte für Chemie 111, 1185, 1980; COD 1537959). The relaxed volume is 2.1% smaller."], "notes_on_the_results": {"notes": ["Relaxed LaN: space group Fm-3m, 2 atoms in the primitive cell, 18.11 Å³ per atom, 7.01 g/cm³", "Neighbours: La has 6 N at 2.63 Å and 12 La at 3.71 Å [LaN₆ octahedron]. N has 6 La at 2.63 Å.", "Formation energy: −1.365 eV per atom, from double hcp La (space group P6_3/mmc) and N₂ molecules.", "Magnetism: no moments. No lower state came from starting with parallel spins.", "Band gap (PBEsol): none, as the valence and conduction bands overlap, by at least 0.21 eV. The density of states at the Fermi level, averaged over about 0.1 eV, is 0.12 per eV per atom."]}, "run_times": {"this_calculation": ["PBEsol single point, 5 runs (2 atoms): from 2 s to 3 s (both of those: 11×11×11 k-mesh, spin-polarised, light settings) on 4 vCPUs (AMD EPYC), summing to 13 s.", "PBEsol relaxation, 2 runs (2 atoms, 4 steps): 3 s (8×8×8 k-mesh) and 5 s (18×18×18 k-mesh) on 4 vCPUs (AMD EPYC).", "PBEsol single point with band energies, 4 runs (2 atoms, 11×11×11 k-mesh): from 2 s (bands at 36 k-points) to 4 s (bands at 574 k-points) on 4 vCPUs (AMD EPYC), summing to 12 s.", "Together these used 2.2 vCPU-minutes."]}}